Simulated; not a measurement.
{"formula": "NaLi3Ce2Se6", "space_group": "C2/m", "property": "Bader charges", "method": {"name": "r²SCAN, with Bader's analysis of the density", "program": "our DFT code", "known_error": "In our tests on over 100 crystals, our DFT code's and VASP's mean charges of an element differed by 0.01 e in the median, and by about 0.3 e at most, in perchlorates, where our DFT code's match a calculation with all the electrons."}, "notes": ["Sites are numbered by element in the order of the structure's list, and are given only where an element's atoms differ by 0.05 e or more.", "A Bader charge is not an oxidation state: in a salt it's usually smaller, and in an alloy it also counts how the atoms share the space.", "Our own script averages the atoms' charges, and gives any maximum of the density on a bond between two like atoms of a non-metal or metalloid to those atoms.", "The remaining notes are on the crystal's structure and ground state.", "r²SCAN leaves the 4f electron of trivalent Ce at the Fermi level, which can make an insulator a metal. A partly filled 4f shell has several states in r²SCAN, and a calculation can end in one that is up to 0.1 eV per atom above the lowest."], "caution": "The crystal's structure or ground state is in some doubt; see the notes after the results.", "values": {"mean_charges_e": {"Na": 0.85, "Li": 0.91, "Ce": 1.84, "Se": -1.21}, "charges_of_unlike_sites_e": {"Se1": -1.16, "Se2": -1.22, "Se3": -1.24}, "mean_basin_volumes_Å3": {"Na": 9.2, "Li": 4.2, "Ce": 19.5, "Se": 37.6}}, "structure": {"cell": {"a": 17.294, "b": 4.173, "c": 8.097, "beta": 101.69}, "sites": [["Na", "2a", 0, 0, 0], ["Li", "2c", 0, 0, 0.5], ["Li", "4i", 0.3392, 0, 0.1654], ["Ce", "4i", 0.3421, 0, 0.6792], ["Se", "4i", 0.1687, 0, 0.5757], ["Se", "4i", 0.1741, 0, 0.0902], ["Se", "4i", 0.4986, 0, 0.2641]], "relaxed_in": "r²SCAN", "starting_structure": "a calculated one from the Alexandria database"}, "ground_state": {"method": "r²SCAN", "program": "our DFT code", "energy_above_hull_meV_per_atom": 60, "magnetic_order": "none"}, "notes_on_the_results": {"notes": ["The remaining notes are on the crystal's structure and ground state.", "At its size, the gap in r²SCAN is typically 20 to 40% too narrow, by our tests, and can be under half the real one.", "Its Ce comes out tetravalent, with no moment, which is doubtful in a compound without N, O, F or Cl: in our tests Ce was trivalent in all 30 such compounds that had a gap and a measured structure, though most of their formulas ask for that. So the real crystal, if it exists, may have moments on Ce, and then a narrower gap or none, whatever the method's usual error."]}, "run_times": {"this_property": ["Our DFT code, r²SCAN single point with Bader charges (12 atoms, 162 k-points): 93 s on 4 vCPUs (Intel Xeon)."]}}